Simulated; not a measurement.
{"formula": "NaLi2TlI4", "space_group": "I-42m", "property": "Bader charges", "method": {"name": "r²SCAN+rVV10, with Bader's analysis of the density", "program": "our DFT code", "known_error": "In our tests on over 100 crystals, our DFT code's and VASP's mean charges of an element differed by 0.01 e in the median, and by about 0.3 e at most, in perchlorates, where our DFT code's match a calculation with all the electrons."}, "notes": ["A Bader charge is not an oxidation state: in a salt it's usually smaller, and in an alloy it also counts how the atoms share the space.", "Our own script averages the atoms' charges, and gives any maximum of the density on a bond between two like atoms of a non-metal or metalloid to those atoms.", "The values leave out spin–orbit coupling.", "The remaining notes are on the crystal's structure and ground state.", "Without spin–orbit coupling, the gap in r²SCAN+rVV10 of a halide of Tl or Pb is typically about 10% too narrow.", "With spin–orbit coupling a gap in r²SCAN+rVV10 is usually too narrow, so it needn't be nearer the real one than the gap without."], "structure": {"cell": {"a": 6.731, "c": 14.261}, "sites": [["Na", "2a", 0, 0, 0], ["Li", "4d", 0, 0.5, 0.25], ["Tl", "2b", 0, 0, 0.5], ["I", "8i", 0.2287, 0.2287, 0.1489]], "relaxed_in": "r²SCAN+rVV10", "starting_structure": "a calculated one from the Alexandria database"}, "values": {"mean_charges_e": {"Na": 0.86, "Li": 0.9, "Tl": 0.58, "I": -0.81}, "mean_basin_volumes_Å3": {"Na": 11.4, "Li": 4.3, "Tl": 38.2, "I": 61.1}}, "ground_state": {"method": "r²SCAN+rVV10", "program": "our DFT code", "energy_above_hull_meV_per_atom": 104, "magnetic_order": "none"}, "notes_on_the_results": {"notes": ["The basins leave out 6% of the cell, where the density is under 0.001 electrons per bohr³."]}, "run_times": {"this_property": ["Our DFT code, r²SCAN+rVV10 single point with Bader charges (8 atoms, 147 k-points): 39 s on 4 vCPUs (Intel Xeon)."]}}